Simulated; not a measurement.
{"formula": "H2TeO4", "space_group": "P2_1/c", "property": "one free layer's structure and bands, and the energy to peel it off the crystal", "method": {"name": "r²SCAN+rVV10, with HSE06 for the gap that is marked so", "program": "dft", "known_error": "In our tests its exfoliation energies lay within the wide scatter of measurements for three crystals and 35% under the one measurement for a fourth, the gaps of 11 monolayers were on average a fifth narrower than tunnelling spectra give on a substrate (which itself narrows them), and the ionisation energies of three dichalcogenides were within 0.15 eV of the usual values on a substrate, so that with the narrow gaps their affinities came out 0.4 to 0.6 eV too large, while wide-gap BN's ionisation energy was 1.5 eV too small. Those tests were all without HSE06."}, "notes": ["The layers touch through hydrogen atoms and may be held by hydrogen bonds, which hold none of the crystals in our tests.", "The layer's other figures leave out spin–orbit coupling.", "The shortest contact between the crystal's layers is H–O.", "The layer was relaxed with about 14 Å of vacuum between its images, keeping its symmetry, and wasn't tested for distortions or unstable vibrations. Its cell is converged to about 0.3% by its stress, with any steps made between relaxations in fixed cells.", "The space group and the ground state are the bulk crystal's, as are the sizes of the errors in the later notes, though their warnings about the method hold for the layer too.", "The remaining notes are on the crystal's structure and ground state.", "The gap in r²SCAN+rVV10 is typically 20 to 30% too narrow, by our tests."], "caution": "Some of these results are doubtful; see the notes after them.", "structure": {"free_layer": {"layer_group_in_its_standard_setting": "p2_1/b11", "cell": {"a": 4.851, "b": 5.205, "gamma": 90.0}, "columns": ["element", "x", "y", "height_Å"], "atoms": [["H", 0.2236, 0.875, -2.05], ["H", 0.2764, 0.375, -2.05], ["H", 0.7236, 0.625, 2.05], ["H", 0.7764, 0.125, 2.05], ["Te", 0.0, 0.0, 0.0], ["Te", 0.5, 0.5, 0.0], ["O", 0.1397, 0.0384, -1.784], ["O", 0.3603, 0.5384, -1.784], ["O", 0.6856, 0.1956, -0.585], ["O", 0.8144, 0.6956, -0.585], ["O", 0.1856, 0.3044, 0.585], ["O", 0.3144, 0.8044, 0.585], ["O", 0.6397, 0.4616, 1.784], ["O", 0.8603, 0.9616, 1.784]], "relaxed_in": "r²SCAN+rVV10"}, "bulk_crystal": {"cell": {"a": 5.842, "b": 4.847, "c": 5.222, "beta": 116.84}, "sites": [["H", "4e", 0.3984, 0.2407, 0.3054], ["Te", "2a", 0, 0, 0], ["O", "4e", 0.1131, 0.6846, 0.8624], ["O", "4e", 0.3419, 0.1346, 0.1273]], "relaxed_in": "r²SCAN+rVV10", "starting_structure": "a calculated one from the Open Quantum Materials Database"}}, "values": {"exfoliation_energy_meV_per_Å2": 27.7, "exfoliation_energy_meV_per_atom": 50, "layer_band_gap_eV": 3.05, "layer_gap_is_direct": true, "layer_valence_top_at": "Γ", "layer_conduction_bottom_at": "Γ", "layer_band_gap_hse06_eV": 4.21, "layer_band_gap_with_spin_orbit_eV": 3.06, "layer_ionisation_energy_eV": 7.91, "layer_electron_affinity_eV": 4.86, "layer_magnetic_order": "none", "layer_thickness_between_outermost_nuclei_Å": 4.1, "layer_strain_when_freed_percent": {"least": -0.3, "greatest": 0.1}, "layer_spacing_in_the_crystal_Å": 5.21, "shortest_contact_between_layers_Å": 2.36}, "ground_state": {"method": "r²SCAN+rVV10", "program": "dft", "energy_above_hull_meV_per_atom": 0, "magnetic_order": "none"}, "notes_on_the_results": {"notes": ["Where the edges lie is less sure than the gap, since other valleys may come close.", "In HSE06, by the DFT code, at the same positions and without spin–orbit coupling, the layer's gap is 4.21 eV, direct or nearly so. The crystal's gap in HSE06 is 3.84 eV.", "In the DFT code's r²SCAN+rVV10, the layer's gap is 3.06 eV with spin–orbit coupling and 3.05 eV without."]}, "run_times": {"this_property": ["r²SCAN+rVV10 single point, 8 runs (14 atoms): from 10 s (150 k-points) to 15 s (25 k-points, cell with vacuum) on 4 vCPUs, summing to 98 s.", "r²SCAN+rVV10 single point (14 atoms, 150 k-points): 7 s on 16 vCPUs (AMD EPYC).", "r²SCAN+rVV10 relaxation in a fixed cell, 5 runs (14 atoms): from 7 s (25 k-points, cell with vacuum, 4 steps) to 9 s (150 k-points, 6 steps) on 16 vCPUs (AMD EPYC), summing to 42 s.", "r²SCAN+rVV10 single point with band energies, 2 runs (14 atoms, bands at 68 k-points, cell with vacuum): 11 s (24 k-points) and 12 s (25 k-points) on 16 vCPUs (AMD EPYC).", "r²SCAN+rVV10 single point with band energies, 2 runs (14 atoms, bands at 10 k-points, cell with vacuum): 17 s (25 k-points) and 19 s (24 k-points) on 4 vCPUs (AMD EPYC).", "HSE06 single point with band energies, 2 runs (14 atoms): 13 s (12 k-points, bands at 3 k-points, cell with vacuum) and 13 s (80 k-points, bands at 1 k-point) on 16 vCPUs (AMD EPYC).", "r²SCAN+rVV10+SOC single point with band energies (14 atoms, 16 k-points, bands at 11 k-points, cell with vacuum): 12 s on 16 vCPUs (Intel Xeon).", "Together these used 38 vCPU-minutes."]}}